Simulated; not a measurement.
{"formula": "C13H20N2O", "space_group": "P-1", "property": "band gap", "method": {"name": "HSE06, without phonons or spin–orbit coupling, but for the values that name the coupling", "program": "dft", "known_error": "In our tests on crystals of molecules or rare-gas atoms, HSE06's gap was 2 to 4.6 eV narrower than our G₀W₀'s and 3.8 narrower than one measured band gap, though 0.3 above one edge of absorption."}, "notes": ["Coordinates of k are in the reciprocal axes of the conventional cell."], "structure": {"cell": {"a": 6.942, "b": 8.027, "c": 10.861, "alpha": 89.12, "beta": 87.48, "gamma": 67.04}, "sites": [["C", "2i", 0.096, 0.2055, 0.2237], ["C", "2i", 0.1454, 0.7056, 0.7964], ["C", "2i", 0.1772, 0.6053, 0.9201], ["C", "2i", 0.1994, 0.2007, 0.4363], ["C", "2i", 0.2024, 0.3397, 0.2365], ["C", "2i", 0.1994, 0.3736, 0.3754], ["C", "2i", 0.2043, 0.8081, 0.2443], ["C", "2i", 0.2061, 0.9217, 0.3525], ["C", "2i", 0.2297, 0.8514, 0.8047], ["C", "2i", 0.2637, 0.5712, 0.6937], ["C", "2i", 0.2653, 0.9331, 0.9078], ["C", "2i", 0.3328, 0.0709, 0.8671], ["C", "2i", 0.3373, 0.0689, 0.7401], ["H", "2i", 0.0769, 0.8745, 0.183], ["H", "2i", 0.0598, 0.4899, 0.4044], ["H", "2i", 0.081, 0.6926, 0.9946], ["H", "2i", 0.0857, 0.2262, 0.514], ["H", "2i", 0.1252, 0.4639, 0.1849], ["H", "2i", 0.137, 0.4872, 0.9151], ["H", "2i", 0.1672, 0.1151, 0.1456], ["H", "2i", 0.1956, 0.6838, 0.2798], ["H", "2i", 0.2147, 0.4575, 0.6941], ["H", "2i", 0.2409, 0.6332, 0.6024], ["H", "2i", 0.2436, 0.8974, 1.0019], ["H", "2i", 0.2648, 0.9062, 0.6132], ["H", "2i", 0.3412, 0.5585, 0.9439], ["H", "2i", 0.3529, 0.7728, 0.1916], ["H", "2i", 0.3347, 0.3999, 0.4019], ["H", "2i", 0.3535, 0.1162, 0.4694], ["H", "2i", 0.3634, 0.2763, 0.1995], ["H", "2i", 0.3757, 0.1585, 0.9245], ["H", "2i", 0.3833, 0.1483, 0.6731], ["H", "2i", 0.4312, 0.5168, 0.7094], ["O", "2i", 0.2689, 0.8473, 0.4526], ["N", "2i", 0.15, 0.1012, 0.3386], ["N", "2i", 0.2755, 0.9356, 0.7035]], "relaxed_in": "r²SCAN+rVV10", "starting_structure": "a measured one from the Crystallography Open Database"}, "values": {"band_gap_eV": 5.29, "gap_type": "direct", "valence_top_at": "zone-boundary point k = (0.5, 0.5, 0)", "conduction_bottom_at": "zone-boundary point k = (0.5, 0.5, 0)", "least_direct_gap_eV": 5.29, "band_gap_with_spin_orbit_eV": 5.29}, "ground_state": {"method": "r²SCAN+rVV10", "program": "dft", "energy_above_hull_meV_per_atom": 108, "band_gap_eV": 4.39, "magnetic_order": "none"}, "notes_on_the_results": {"notes": ["The valence bands are as high at the zone-boundary point k = (0.5, 0.5, 0.5), to within 0.01 eV.", "Spin–orbit coupling doesn't change the gap in r²SCAN on this structure, and so is taken not to change HSE06's.", "The remaining notes are on the crystal's structure and ground state.", "Its volume ends 6% smaller than in the measured structure from which it began. The calculation leaves out thermal and zero-point expansion."]}, "run_times": {"this_property": ["HSE06 single point with band energies (72 atoms, 12 k-points, bands at 6 k-points): 22 s on 16 vCPUs (AMD EPYC).", "r²SCAN single point, 2 runs (72 atoms): 5 s (18 k-points) and 18 s (80 k-points) on 16 vCPUs (AMD EPYC).", "r²SCAN single point with band energies, 3 runs (72 atoms, 18 k-points): from 13 s (bands at 46 k-points) to 15 s (bands at 15 k-points) on 16 vCPUs, summing to 43 s.", "r²SCAN+SOC single point with band energies (72 atoms, 18 k-points, with a search for the band edges over many further k-points): 25 s on 16 vCPUs (AMD EPYC).", "Together these used 30 vCPU-minutes.", "Of these, the runs added for a study of the band edges with spin–orbit coupling (methods run: r²SCAN, r²SCAN+SOC) used 24 vCPU-minutes.", "A calculation may also rest on runs that weren't added for it."]}}